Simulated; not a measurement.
{"formula": "MgBeSi2P4", "space_group": "I-4", "property": "point defect", "of": {"defect": "Si on Be's site"}, "method": {"name": "HSE06 supercell at one k-point, with the atoms held where r²SCAN left them after a search in PBEsol, and corrected for its size", "program": "VASP 6.6.1, with our DFT code for the band gap and the permittivities, and pydefect 0.10.1 for the correction", "known_error": "This sort of defect wasn't checked systematically, but donors' levels deeper than 0.1 eV were 0.3 eV from measured ones on average, and anion vacancies' 0.5 eV."}, "notes": ["Charges from +2 to 0 were calculated, in a supercell of 48 atoms whose images lie 10.0 Å apart. There, at one mean-value k-point, away from Γ, VASP relaxed seven defect structures with PBEsol, and then, with r²SCAN, the best at each charge that the defect held. A relaxation stops, often at its first step in the second functional, once it is predicted to gain under 4 meV more in the first or 8 meV in the second, and that gain is counted. One that runs out of steps may have up to 50 meV left. The size correction (after Kumagai and Oba) uses a static permittivity of 10.1 to 10.4 by axis.", "Only the nearest neighbours are listed, so longer bonds may be left out.", "The remaining notes are on the crystal's structure and ground state.", "The gap in r²SCAN is typically 20 to 30% too narrow, by our tests."], "caution": "Some of these results are doubtful; see the notes after them.", "values": {"host_band_gap_eV": 1.98, "stable_charges": [2, 1, 0], "further_charges_may_be_stable": true, "transition_levels": [{"charges": "+2/+1", "above_valence_band_eV": 1.41, "below_conduction_band_eV": 0.56}, {"charges": "+1/0", "above_valence_band_eV": 1.82, "below_conduction_band_eV": 0.16}]}, "structure": {"cell": {"a": 5.368, "c": 10.417}, "sites": [["Mg", "2a", 0, 0, 0], ["Be", "2c", 0, 0.5, 0.25], ["Si", "2b", 0, 0, 0.5], ["Si", "2d", 0, 0.5, 0.75], ["P", "8g", 0.2288, 0.2354, 0.3657]], "relaxed_in": "r²SCAN", "starting_structure": "a calculated one from the Open Quantum Materials Database"}, "ground_state": {"method": "r²SCAN", "program": "our DFT code", "energy_above_hull_meV_per_atom": 54, "magnetic_order": "none"}, "notes_on_the_results": {"notes": ["VASP then ran HSE06 on three of the defect's structures and on the perfect cell, with the atoms held. Those are the states that were stable in r²SCAN or might become so, and the hybrid hasn't tested any other charge. The valence-band top is the perfect cell's highest level, moved by r²SCAN's step from its k-point to the true top, and the gap of 2.0 eV is HSE06's by our DFT code.", "As the Fermi level rises through the gap, the defect's charge goes from +2 to +1, then 0. (+2/+1) lies 1.41 eV above the valence-band top and 0.56 eV below the conduction-band bottom. (+1/0) lies 1.82 eV above the valence-band top and 0.16 eV below the conduction-band bottom. No negative state was found to be stable in the gap.", "Counting from the valence-band top, the study from r²SCAN's energies, in the same gap, has (+2/+1) at 1.37 eV; (+1/0) at 1.84 eV.", "At a charge of +2, it has 4 P at 2.29 Å, where Be had 4 P at 2.23 Å. At a charge of +1, with one unpaired electron and 62% of the atoms' spin on three Si and one P, it has 4 P at 2.28 to 2.31 Å, where Be had 4 P at 2.23 Å. At a charge of 0, it has 4 P at 2.28 to 2.34 Å, where Be had 4 P at 2.23 Å.", "No run was made at a negative charge, since the search stops where PBEsol shows no level of the defect's own for more electrons, so such a state isn't ruled out."]}, "run_times": {"this_property": ["Our DFT code, r²SCAN single point (8 atoms, 75 k-points): 4 s on 4 vCPUs (Intel Xeon 6975P-C).", "Our DFT code, HSE06 single point with band energies (8 atoms, 75 k-points, bands at 4 k-points): 44 s on 16 vCPUs (Intel Xeon).", "Our DFT code, r²SCAN single point with band energies (8 atoms, 128 k-points, bands at 4 k-points): 4 s on 4 vCPUs (AMD EPYC 9R45).", "Our DFT code, r²SCAN DFPT Γ-point phonons, permittivity and Born charges with their ground state (8 atoms, 5×5×5 k-mesh, further k-points of its own for the field's response): 52 s on 4 vCPUs (Intel Xeon 6975P-C).", "pydefect, finite-size charge corrections, 8 runs: 2 to 3 s each on 4 vCPUs, summing to 20 s.", "Its runs, timed or not, include those on the perfect crystal, and the semilocal search for the defect's structures."]}}